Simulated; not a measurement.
{"formula": "Sn3GeO8", "space_group": "Immm", "property": "orbital make-up of the electronic states", "method": {"name": "r²SCAN, with Löwdin's projections of the states", "program": "our DFT code", "known_error": "In our tests on 61 crystals, our DFT code and VASP agreed within 0.05 eV on a centre and 1 point on a share nine times in ten, but another choice of orbitals often changes a share by 10 to 60% of itself, and typically moves a centre by 0.1 eV, or by 0.3 for an early metal's d and 0.7 for a metal's p."}, "notes": ["Our DFT code projects the states on free atoms' orbitals, made orthogonal by Löwdin's method, and our own script averages over energy, so counts and shares are approximate.", "A shell's centre is the mean energy of the middle 80% of its filled states, over all its element's atoms, and its marks are the means around their 10% and 90% points. Its count includes its share of the bonds, so a formally empty shell has one too.", "What a shell has below the lowest energy that is counted, as in the 2s bands of N, O and F, is left out, so its count can be short.", "Energies are from the valence-band top, and states are counted down to −12 eV, or −17 for Sn 5s and Ge 4s. A shell may have gaps between its marks, so its centre is a mean and needn't be a level. Weight in a distant band can pull a mark far out, and the centre too.", "The shares of the highest filled and the lowest empty state are means over any states that are degenerate with them. Those within 0.3 eV can differ, since a flatter band nearby can outweigh that state.", "The rest of the states lies in shells that aren't named, such as most elements' outer s, or in no orbital, as between the atoms.", "These states are calculated without spin–orbit coupling, which would split Sn 5p.", "The remaining notes are on the crystal's structure and ground state.", "The gap of an oxide of Zn, Cd, In or tetravalent Sn in r²SCAN is often half the real one."], "values": {"filled_shells": {"Sn 5s": {"electrons_per_atom": 0.6, "centre_eV": -6.85, "lower_mark_eV": -8.5, "upper_mark_eV": -4.4}, "Sn 5p": {"electrons_per_atom": 0.9, "centre_eV": -4.11, "lower_mark_eV": -6.1, "upper_mark_eV": -2.3}, "Ge 4s": {"electrons_per_atom": 0.6, "centre_eV": -7.92, "lower_mark_eV": -9.1, "upper_mark_eV": -5.5}, "Ge 4p": {"electrons_per_atom": 1.0, "centre_eV": -4.6, "lower_mark_eV": -6.3, "upper_mark_eV": -2.8}, "O 2p": {"electrons_per_atom": 5.0, "centre_eV": -2.67, "lower_mark_eV": -6.2, "upper_mark_eV": -0.8}}, "shares_within_0.3_eV_of_the_valence_band_top_percent": {"O 2p": 99, "Sn 5p": 1, "the rest": 1}, "shares_within_0.3_eV_of_the_conduction_band_bottom_percent": {"Sn 5s": 44, "Ge 4s": 17, "O 2p": 8, "Sn 5p": 1, "the rest": 29}, "shares_of_the_highest_filled_state_percent": {"O 2p": 100}, "shares_of_the_lowest_empty_state_percent": {"Sn 5s": 48, "Ge 4s": 17, "O 2p": 3, "the rest": 31}}, "structure": {"cell": {"a": 6.239, "b": 6.609, "c": 6.627}, "sites": [["Sn", "2a", 0, 0, 0], ["Sn", "4f", 0.2494, 0.5, 0], ["Ge", "2b", 0, 0.5, 0.5], ["O", "4g", 0, 0.3028, 0], ["O", "4h", 0, 0.2028, 0.5], ["O", "8m", 0.2675, 0, 0.1874]], "relaxed_in": "r²SCAN", "starting_structure": "an ordered model of a disordered alloy, made by putting other elements into a structure from the Materials Project or the Crystallography Open Database and relaxing it with the learned potential PET-OMat"}, "ground_state": {"method": "r²SCAN", "program": "our DFT code", "energy_above_hull_meV_per_atom": 35, "magnetic_order": "none"}, "run_times": {"this_property": ["Our DFT code, r²SCAN single point with density of states (12 atoms, 6×6×6 k-mesh, 12×12×12 k-mesh for the density of states): 16 s on 16 vCPUs (AMD EPYC)."]}}